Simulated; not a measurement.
{"formula": "RbK2RhH6", "space_group": "Fm-3m", "property": "band gap", "method": {"name": "HSE06, without phonons or spin–orbit coupling, but for the values that name the coupling", "program": "dft", "known_error": "In our tests on 13 compounds of Ru, Rh or Os without moments, to which it gave under 2.3 eV, HSE06's gap was always wider than the measured one, by 0.35 eV on average."}, "notes": ["If this gap lies between the filled and the empty d levels of Rh, excitations within that shell can absorb light far below it.", "The change that spin–orbit coupling makes to the gap is from HSE06 made self-consistent with it."], "structure": {"cell": {"a": 8.511}, "sites": [["Rb", "4a", 0, 0, 0], ["K", "8c", 0.25, 0.25, 0.25], ["Rh", "4b", 0.5, 0.5, 0.5], ["H", "24e", 0.3055, 0, 0]], "relaxed_in": "r²SCAN", "starting_structure": "a calculated one from the Alexandria database"}, "values": {"band_gap_eV": 4.73, "gap_type": "direct", "valence_top_at": "X", "conduction_bottom_at": "X", "least_direct_gap_eV": 4.73, "band_gap_with_spin_orbit_eV": 4.6, "gap_type_with_spin_orbit": "indirect, but nearly direct", "valence_top_with_spin_orbit_at": "W", "least_direct_gap_with_spin_orbit_eV": 4.61}, "ground_state": {"method": "r²SCAN", "program": "dft", "energy_above_hull_meV_per_atom": 18, "band_gap_eV": 3.58, "magnetic_order": "none"}, "notes_on_the_results": {"notes": ["The valence bands are as high at W, to within 0.01 eV."]}, "run_times": {"this_property": ["HSE06 single point with band energies (10 atoms, 3×3×3 k-mesh, bands at 4 k-points): 4 s on 16 vCPUs (AMD EPYC).", "r²SCAN+SOC single point with band energies (10 atoms, 4×4×4 k-mesh, with a search for the band edges over many further k-points): 7 s on 16 vCPUs (Intel Xeon).", "HSE06+SOC single point with band energies (10 atoms, 3×3×3 k-mesh, bands at 2 k-points): 36 s on 16 vCPUs (Intel Xeon).", "Together these used 13 vCPU-minutes."]}}